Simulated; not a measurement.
{"property": "adsorption energy", "adsorbate": "MeOH", "adsorbate_name": "methanol", "adsorbate_formula": "CH4O", "surface": "bare β-Mo₂N(001)", "series": ["Adsorption of water and the alcohols, ROH, on bare β-Mo₂N(001), changing the group R", "Adsorption of MeOH on the bare (100) faces of cubic nitrides and carbides, changing the compound"], "definition": "The energy of the slab with one adsorbate, less those of the relaxed clean slab and the free adsorbate, so that a negative one means binding. It has no zero-point, thermal or spin–orbit term.", "method": "Plane-wave PAW DFT, with a dipole correction and Gaussian smearing of 0.2 eV, extrapolated to none. r²SCAN+rVV10 relaxed the slabs at a cutoff of 570 eV with a shifted 2×2 mesh, and their energies are single points with a Γ-centred 3×3 mesh. rev-vdW-DF2, vdW-DF2 and RPBE each relaxed the lowest structure and its references again, with no search of its own (so a looser form may be lower in it) and with the slab scaled to its own lattice, at 510 eV (570 for vdW-DF2). The free adsorbate is in a box, at Γ with 0.01 eV of smearing. The DFT code's cutoffs are the middle of a smooth edge, and its single points have its search for lower electronic states. The slab's runs have no spin, though r²SCAN+rVV10 would lower the clean one's free energy at this smearing by 0.04 eV by making it magnetic, which is probably an artefact.", "slab": "The slab was cut from the bulk crystal, with 4 atomic layers. The lowest 2 are held at the bulk's places. The best arrangements from annealing with the learned potential PET-MAD-S were at most 0.01 eV lower in DFT. Its cell has 64 Mo and 32 N, and one adsorbate on one side, which is 0.69 per nm².", "search": "The learned potential PET-MAD with D3 and another learned potential proposed poses from 208 starts and 48 further moves. DFT took a few steps in 10 trials, and went on to relax 4. The search was for the whole molecule, and didn't look for its reactions, whose products may lie much lower. Starts were put in contact, so a barrier may lie between the gas and a structure here.", "known_errors": "Against 5 measured energies of small molecules on RuO₂, IrO₂ and TiN, r²SCAN+rVV10 failed our check. It missed them by 0.47 eV on average (41% of their mean), mostly binding too strongly. The other methods' errors in the energies were 31% in rev-vdW-DF2, 17% in vdW-DF2 and 36% in RPBE. Against the RPA on its own structures, on Cu, Ru, Mo and TiN, r²SCAN+rVV10 bound molecules more strongly by 0.42 eV on average (44%, in 38 cases), and atoms and radicals by 0.45 eV (12%, in 17). rev-vdW-DF2 did so by 21% and 13%. In 70 random cases, two searches that were at least as thorough as this one differed by over 0.05 eV in five (by up to 1.2 eV, or about 50%), and in a sixth only one of them found a minimum with the molecule whole. So a lower structure is missed in a few per cent or more. In 25 cases, 1.3 to 2 times the area moved the energy by 0.02 eV on average (1%), and 0.19 at most. On ten metallic faces two more held layers moved CO's and O's energies by 0.06 eV on average (2%), and by 0.13 at most.", "notes": ["The energies here count from a higher, metastable form."], "adsorption_energy_eV": {"r²SCAN+rVV10": -1.06, "rev-vdW-DF2": -0.95, "vdW-DF2": -0.85, "RPBE": -0.35}, "agreement": "The 4 functionals agree on the sign. They span 0.71 eV, or 67% of r²SCAN+rVV10's value.", "log10_of_the_desorption_rate_per_s": {"about": "Only an estimate, which takes the binding energy for the barrier. Its prefactor of 1e15 per second is assumed, and could be off by two or three powers of ten. Each 0.1 eV of error in the energy is about another, and r²SCAN+rVV10 mostly binds too strongly, so the true rate is probably higher, and may lie outside the range. A reaction may come first.", "150 °C": {"r²SCAN+rVV10": 2, "range_over_the_functionals": [2, 11]}, "300 °C": {"r²SCAN+rVV10": 6, "range_over_the_functionals": [6, 12]}}, "in_r²SCAN+rVV10": {"geometry": {"about": "A bond here is a distance within 0.4 Å of the sum of two covalent radii, or 0.3 Å with H.", "binding": "Its O is bonded to 1 Mo of the surface.", "bonds_to_the_surface": {"adsorbate O (which had bonds to 1 C and 1 H) to surface Mo (which had 3 N among its neighbours)": {"ang": [2.25], "bond_index_ICOBI": [0.28]}}, "height_of_its_lowest_O_over_the_outermost_Mo_and_N_ang": 2.13, "its_most_changed_bonds_free_and_adsorbed_ang": {"C–O": [[1.42, 1.44]], "O–H": [[0.96, 0.967]], "C–H": [[1.095, 1.09], [1.088, 1.087], [1.095, 1.094]]}, "angles_free_and_adsorbed_deg": {"at its bonded O": [[108.1], [110.0]]}, "largest_move_in_the_slab_but_for_H_ang": {"N": 0.04}, "shortest_distance_to_its_periodic_images_ang": 9.67}, "parts_of_the_energy_eV": {"straining_the_slab": 0.06, "straining_the_adsorbate": 0.02, "joining_the_two_in_those_shapes": -1.14}, "rVV10's_term_within_the_whole_eV": -0.23, "bader_charges_e": {"net_on_the_adsorbate's_atoms": 0.0, "at_its_closest_bonds_before_and_after": {"adsorbate O (which had bonds to 1 C and 1 H)": [-1.11, -1.16], "surface Mo (which had 3 N among its neighbours)": [0.94, 1.07]}}, "dipole_of_the_free_adsorbate_debye": 1.6, "work_function_clean_and_covered_eV": [3.79, 3.3], "d_band_centre_of_the_clean_site_from_the_fermi_level_eV": {"Mo": -0.35}, "vibrations": {"about": "Harmonic and unscaled. The slab is fixed but for atoms bonded to the adsorbate (unless 6.5 or more times as heavy as their partner), so some modes are partly the slab's. The zero-point change is with all of it fixed. The adsorbed list has only modes with over 12% of their kinetic energy on the adsorbate. Modes against the surface are rough, and those under 100 cm⁻¹ aren't listed.", "free_per_cm": [3829, 3113, 3035, 2982, 1507, 1494, 1472, 1373, 1172, 1082, 1041, 301], "adsorbed_per_cm": [3700, 3140, 3089, 2995, 1491, 1477, 1453, 1342, 1169, 1079, 1003, 520, 325, 251, 201, 173, 168, 128, 106], "change_of_zero_point_energy_on_adsorption_eV": 0.06}, "structure": {"about": "In Å, from the slab's nearest atom, with z along the outward normal.", "cell_ang": [[12.014, 0.0, 0.0], [0.0, 12.014, 0.0], [0.0, 0.0, 23.0]], "adsorbate": ["C 1.07 -0.04 3.08", "O -0.10 -0.07 2.24", "H 0.77 -0.09 4.13", "H 1.74 -0.88 2.83", "H 1.57 0.90 2.87", "H -0.62 -0.87 2.42"], "nearest_atoms_of_the_slab": ["Mo 0.00 0.00 0.00", "N -1.52 -1.52 0.23", "N 1.50 1.51 0.23", "Mo 3.01 0.00 -0.13", "Mo -0.02 -3.03 -0.14", "Mo -3.03 -0.02 -0.14", "Mo 2.98 -3.00 -0.03", "N 4.50 -1.51 0.27", "Mo 3.02 3.02 -0.03", "Mo 0.00 3.01 -0.13"]}}, "as_the_other_functionals_relaxed_it": {"rev-vdW-DF2": {"lattice_longer_by_percent": 0.3, "bond_from_its_O_to_Mo_ang": 2.25}, "vdW-DF2": {"lattice_longer_by_percent": 2.9, "bond_from_its_O_to_Mo_ang": 2.32}, "RPBE": {"lattice_longer_by_percent": 1.0, "bond_from_its_O_to_Mo_ang": 2.36}}, "orbital_levels_from_the_vacuum_eV": {"about": "An empty level within 1.2 eV of the vacuum is left out.", "r²SCAN+rVV10": {"free_adsorbate": {"highest_filled": -6.6}}}, "runs_below": "They are those on the slab with its adsorbate, and any that ran out of memory. The references' had like inputs, and are left out with their warnings. The first steps were stopped after six on purpose, which the DFT code can call a failure.", "run_times": ["relaxations with a learned potential, and not DFT (102 atoms): 30 s on one shared H100.", "search for poses with the learned potential PET-MAD-S 1.6.0 and D3 (102 atoms): 1,215 s on 16 vCPUs (AMD EPYC).", "r²SCAN+rVV10 first steps from several poses in the DFT code, 3 runs (102 atoms): 742 to 1,564 s each on 8 vCPUs (Intel Xeon).", "r²SCAN+rVV10 relaxation, 4 runs (102 atoms): 158 to 1,214 s each on 8 vCPUs (AMD EPYC, Intel Xeon).", "r²SCAN+rVV10 forces at displaced structures, for vibrations, in the DFT code (102 atoms): 3,225 s on 8 vCPUs (AMD EPYC).", "r²SCAN+rVV10 single point, 2 runs (102 atoms): 272 to 398 s each on 16 vCPUs (AMD EPYC).", "rev-vdW-DF2 relaxation (102 atoms): 1,414 s on 8 vCPUs (Intel Xeon).", "rev-vdW-DF2 single point (102 atoms): 79 s on 16 vCPUs (AMD EPYC).", "vdW-DF2 relaxation (102 atoms): 838 s on 8 vCPUs (Intel Xeon).", "vdW-DF2 single point (102 atoms): 127 s on 16 vCPUs (Intel Xeon).", "RPBE relaxation (102 atoms): 1,079 s on 8 vCPUs (Intel Xeon).", "RPBE single point (102 atoms): 210 s on 16 vCPUs (Intel Xeon)."]}